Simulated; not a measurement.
{"formula": "ScIrGa2", "space_group": "P2_1/m", "property": "relaxed structure and formation energy", "method": {"name": "r²SCAN", "program": "dft", "known_error": "On alloys and other crystals with few anions or none in our tests, it missed measured formation enthalpies by 0.05 eV per atom and volumes by 1.5% on average. Its competing phases and elements may have used any of our builds. Put on one zero, their energies agreed within 0.13 meV per atom in nine of ten, but about one magnetic run in fifty ended in another state."}, "notes": ["A learned potential took the relaxation's first steps, and DFT finished it. No distortion of lower symmetry was looked for, except any that an order of spins or orbitals brings, so the crystal may be unstable against one.", "The values with spin–orbit coupling rest on a further run, with no atom moved. All the others leave it out.", "The hull is built from a list of measured and predicted phases of these elements, in the same method. Most of those were relaxed by a learned potential and then loosely by DFT, which in a few left the potential's cell as it was.", "In our tests the cohesive energies of 22 transition metals missed by 0.4 eV per atom on average, and a compound carries its elements' errors in proportion.", "The states at the Fermi level are averaged over about 0.1 eV.", "The formation energy is relative to hcp Sc (ferromagnetic in r²SCAN, unlike the real metal; the moments lower that metal by about 40 meV per Sc atom), fcc Ir and α-Ga.", "Our list of phases has no other structure of this formula, so none was compared."], "structure": {"cell": {"a": 4.199, "b": 6.608, "c": 5.245, "beta": 113.28}, "sites": [["Sc", "2e", 0.0827, 0.25, 0.1653], ["Ir", "2e", 0.7987, 0.25, 0.5933], ["Ga", "4f", 0.3681, 0.0506, 0.7341]], "relaxed_in": "r²SCAN", "before_relaxation": {"source": "a calculated one from the Open Quantum Materials Database", "space_group": "P2_1/m", "cell": {"a": 4.216, "b": 6.683, "c": 5.252, "beta": 112.89}, "sites": [["Sc", "2e", 0.082, 0.25, 0.1648], ["Ir", "2e", 0.8011, 0.25, 0.592], ["Ga", "4f", 0.3704, 0.0501, 0.735]]}}, "values": {"formation_energy_eV_per_atom": -0.794, "energy_above_hull_meV_per_atom": 26, "cohesive_energy_eV_per_atom": 5.0, "band_gap_eV": 0.0, "states_at_fermi_level_per_eV_per_atom": 0.55, "unenhanced_sommerfeld_coefficient_mJ_per_K2_per_mol_of_atoms": 1.29, "density_g_per_cm3": 9.36, "volume_Å3_per_atom": 16.71, "magnetic_order": "none", "formation_energy_with_spin_orbit_eV_per_atom": -0.79, "band_gap_with_spin_orbit_eV": 0.0, "states_at_fermi_level_with_spin_orbit_per_eV_per_atom": 0.54, "dimensions_of_bonding": 3, "is_polar": false, "nearest_neighbours_Å": {"Ir–Ga": 2.54, "Sc–Ir": 2.76}, "neighbours": {"Sc": "3 Ir (1 at 2.76, 1 at 2.93 and 1 at 2.96 Å), 10 Ga at 2.93 to 3.24 Å and 2 Sc at 3.67 Å [2 more Ir at 3.50 Å]", "Ir": "6 Ga (2 at 2.54 and 4 at 2.57 Å) and 3 Sc (1 at 2.76, 1 at 2.93 and 1 at 2.96 Å)", "Ga": "3 Ir (1 at 2.54 and 2 at 2.57 Å), 2 Ga at 2.64 and 2.65 Å and 5 Sc at 2.93 to 3.24 Å [2 more Ga at 3.14 to 3.17 Å]"}, "lowest_mixture_of_other_formulas": [{"formula": "Sc6Ir5Ga7", "space_group": "P6_3/mcm", "share_of_atoms": 0.562, "formation_energy_eV_per_atom": -0.943, "structure_is_from": "OQMD"}, {"formula": "Sc2Ir3Ga9", "space_group": "Cmcm", "share_of_atoms": 0.438, "formation_energy_eV_per_atom": -0.663, "structure_is_by_analogy": true}], "energy_above_that_mixture_meV_per_atom": 26}, "notes_on_the_results": {"notes": ["The crystal's structure is within 0.1 Å of space group Cmcm.", "The relaxed crystal is itself among the listed phases, one from OQMD.", "No lower state came from starting with parallel or opposed spins."]}, "run_times": {"relaxation_and_ground_state": ["The learned potential PET-MAD, first guess at the structure, which DFT may not use (8 atoms): 16 s on 4 vCPUs (Intel Xeon).", "r²SCAN single point, 8 runs: from 10 s (8 atoms, 252 k-points, light settings) to 1.7 min (16 atoms, 144 k-points, spin-polarised, light settings) on 4 vCPUs, summing to 4.8 min.", "r²SCAN single point (8 atoms, 252 k-points, spin-polarised, light settings): 3 s on one H100 GPU.", "r²SCAN single point, 3 runs (16 atoms, spin-polarised, light settings): from 14 s (126 k-points) to 18 s (144 k-points) on 16 vCPUs, summing to 49 s.", "r²SCAN relaxation (8 atoms, 280 k-points, 7 steps): 30 s on 4 vCPUs (Intel Xeon 6975P-C).", "r²SCAN relaxation (8 atoms, 720 k-points, 7 steps): 28 s on 16 vCPUs (AMD EPYC).", "r²SCAN single point with band energies (8 atoms, 350 k-points, bands at 480 k-points): 41 s on 4 vCPUs (Intel Xeon 6975P-C).", "r²SCAN single point with density of states (8 atoms, 144 k-points, 1,152-point k-mesh for the density of states): 15 s on 4 vCPUs (AMD EPYC 9R45).", "r²SCAN+SOC single point with density of states (8 atoms, 144 k-points, 1,152-point k-mesh for the density of states): 20 s on 16 vCPUs (AMD EPYC).", "Together these used 52 vCPU-minutes and 3 s of an H100."]}}